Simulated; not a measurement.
{"formula": "Ba6SnNb4O18", "space_group": "R-3m", "property": "orbital make-up of the electronic states", "method": {"name": "r²SCAN, with Löwdin's projections of the states", "program": "our DFT code", "known_error": "In our tests on 61 crystals, our DFT code and VASP agreed within 0.05 eV on a centre and 1 point on a share nine times in ten, but another choice of orbitals often changes a share by 10 to 60% of itself, and typically moves a centre by 0.1 eV, or by 0.3 for an early metal's d and 0.7 for a metal's p."}, "notes": ["Our DFT code projects the states on free atoms' orbitals, made orthogonal by Löwdin's method, and our own script averages over energy, so counts and shares are approximate.", "A shell's centre is the mean energy of the middle 80% of its filled states, over all its element's atoms, and its marks are the means around their 10% and 90% points. Its count includes its share of the bonds, so a formally empty shell has one too.", "What a shell has below the lowest energy that is counted, as in the 2s bands of N, O and F, is left out, so its count can be short.", "Energies are from the valence-band top, and states are counted down to −12 eV, or −17 for Ba 5p and Sn 5s. A shell may have gaps between its marks, so its centre is a mean and needn't be a level. Weight in a distant band can pull a mark far out, and the centre too.", "The shares of the highest filled and the lowest empty state are means over any states that are degenerate with them. Those within 0.3 eV can differ, since a flatter band nearby can outweigh that state.", "The rest of the states lies in shells that aren't named, such as most elements' outer s, or in no orbital, as between the atoms. Most metals' empty p shells aren't projected on, so their neighbours' counts and shares take in part of that weight.", "The empty d shell of Ba is projected on for the shares, and not for the counts.", "The d shell of Ba is wide enough to take in part of the neighbours' states, so its weight in the filled states can be too high.", "These states are calculated without spin–orbit coupling, which would split Ba 5p and Sn 5p.", "The remaining notes are on the crystal's structure and ground state.", "In a wide-gap oxide of Ti, V, Nb, Ta, Mo or W, the gap in r²SCAN is typically 0 to 15% below the measured edge of absorption, by our tests."], "structure": {"cell": {"a": 5.816, "c": 42.607}, "sites": [["Ba", "6c", 0, 0, 0.086], ["Ba", "6c", 0, 0, 0.1864], ["Ba", "6c", 0, 0, 0.3614], ["Sn", "3a", 0, 0, 0], ["Nb", "6c", 0, 0, 0.2762], ["Nb", "6c", 0, 0, 0.4492], ["O", "18h", 0.1635, 0.8365, 0.6944], ["O", "18h", 0.1636, 0.8364, 0.2521], ["O", "18h", 0.1634, 0.8366, 0.5313]], "relaxed_in": "r²SCAN", "starting_structure": "a calculated one from the Materials Cloud three-dimensional crystals database, as copied in the data set Massive Atomic Diversity"}, "values": {"filled_shells": {"Ba 5p": {"electrons_per_atom": 5.9, "centre_eV": -10.2, "lower_mark_eV": -10.6, "upper_mark_eV": -8.9}, "Sn 5s": {"electrons_per_atom": 0.6, "centre_eV": -6.53, "lower_mark_eV": -6.6, "upper_mark_eV": -5.4}, "Sn 5p": {"electrons_per_atom": 0.9, "centre_eV": -3.87, "lower_mark_eV": -5.5, "upper_mark_eV": -1.7}, "Nb 4d": {"electrons_per_atom": 2.6, "centre_eV": -3.13, "lower_mark_eV": -4.8, "upper_mark_eV": -1.9}, "O 2p": {"electrons_per_atom": 5.1, "centre_eV": -1.76, "lower_mark_eV": -3.9, "upper_mark_eV": -0.4}}, "shares_within_0.3_eV_of_the_valence_band_top_percent": {"O 2p": 97, "Ba 5d": 2, "the rest": 1}, "shares_within_0.3_eV_of_the_conduction_band_bottom_percent": {"Nb 4d": 69, "O 2p": 20, "Ba 5d": 6, "Sn 5p": 1, "the rest": 5}, "shares_of_the_highest_filled_state_percent": {"O 2p": 99, "the rest": 1}, "shares_of_the_lowest_empty_state_percent": {"Nb 4d": 66, "O 2p": 19, "Ba 5d": 5, "Sn 5s": 2, "the rest": 9}}, "ground_state": {"method": "r²SCAN", "program": "our DFT code", "energy_above_hull_meV_per_atom": 0, "magnetic_order": "none"}, "notes_on_the_results": {"notes": ["The highest energy at which Ba 5p holds most of the states is −9.84 eV, and the next band begins 3.25 eV above that."]}, "run_times": {"this_property": ["Our DFT code, r²SCAN single point with density of states, 2 runs (29 atoms, 5×5×5 k-mesh, 11×11×11 k-mesh for the density of states): 60 to 62 s each on 16 vCPUs (AMD EPYC).", "Of these, the runs added for the analysis of the shells (methods run: r²SCAN) used 16 vCPU-minutes.", "Of these, the runs added for the analysis of the band edges (methods run: r²SCAN) used 17 vCPU-minutes.", "A calculation may also rest on runs that weren't added for it."]}}